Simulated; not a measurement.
{"formula": "NpH3F9", "space_group": "Cc", "property": "orbital make-up of the electronic states", "method": {"name": "r²SCAN+rVV10, with Löwdin's projections of the states", "program": "our DFT code", "known_error": "In our tests on 61 crystals, our DFT code and VASP agreed within 0.05 eV on a centre and 1 point on a share nine times in ten, but another choice of orbitals often changes a share by 10 to 60% of itself, and typically moves a centre by 0.1 eV, or by 0.3 for an early metal's d and 0.7 for a metal's p."}, "notes": ["Our DFT code projects the states on free atoms' orbitals, made orthogonal by Löwdin's method, and our own script averages over energy, so counts and shares are approximate.", "A shell's centre is the mean energy of the middle 80% of its filled states, over all its element's atoms, and its marks are the means around their 10% and 90% points. Its count includes its share of the bonds, so a formally empty shell has one too.", "What a shell has below the lowest energy that is counted, as in the 2s bands of N, O and F, is left out, so its count can be short.", "Energies are from the valence-band top, and states are counted down to −12 eV. A shell may have gaps between its marks, so its centre is a mean and needn't be a level. Weight in a distant band can pull a mark far out, and the centre too.", "In reality the 5f states of Np are much changed by spin–orbit coupling and by correlation, which are left out, so their figures are only a rough guide.", "The shares of the highest filled and the lowest empty state are means over any states that are degenerate with them. Those within 0.3 eV can differ, since a flatter band nearby can outweigh that state.", "The rest of the states lies in shells that aren't named, such as most elements' outer s, or in no orbital, as between the atoms. Most metals' empty p shells aren't projected on, so their neighbours' counts and shares take in part of that weight.", "The d shell of Np is wide enough to take in part of the neighbours' states, so its weight in the filled states can be too high.", "The remaining notes are on the crystal's structure and ground state.", "A partly filled 5f shell has several states in r²SCAN, and a calculation can end in one that is up to 0.1 eV per atom above the lowest, with another gap and another ranking of the magnetic orders.", "The ground state's moments on neptunium are the spins alone, without the orbital moments that spin–orbit coupling brings. The real moments on neptunium, and their order, may be quite different, or they may vanish.", "r²SCAN puts the filled 5f levels of neptunium too high and the empty ones too low, so the real gap may be much wider than r²SCAN's, as it was by 1.5 to 2 eV in our tests of three dioxides.", "With spin–orbit coupling a gap in r²SCAN+rVV10 is usually too narrow, so it needn't be nearer the real one than the gap without.", "r²SCAN+rVV10 can choose the wrong magnetic order, or give one to a crystal that really has none."], "caution": "The crystal's structure or ground state is in some doubt; see the notes after the results.", "values": {"filled_shells": {"Np 6d": {"electrons_per_atom": 1.3, "centre_eV": -3.78, "lower_mark_eV": -4.3, "upper_mark_eV": -3.4}, "Np 5f": {"electrons_per_atom": 3.4, "centre_eV": -2.11, "lower_mark_eV": -3.5, "upper_mark_eV": 0.0}, "H 1s": {"electrons_per_atom": 0.3, "centre_eV": -6.42, "lower_mark_eV": -7.4, "upper_mark_eV": -4.6}, "F 2p": {"electrons_per_atom": 5.3, "centre_eV": -2.73, "lower_mark_eV": -4.8, "upper_mark_eV": -1.5}}, "shares_within_0.3_eV_of_the_valence_band_top_percent": {"Np 5f": 99, "the rest": 1}, "shares_within_0.3_eV_of_the_conduction_band_bottom_percent": {"Np 5f": 86, "F 2p": 13, "the rest": 1}, "shares_of_the_highest_filled_state_percent": {"Np 5f": 99, "the rest": 1}, "shares_of_the_lowest_empty_state_percent": {"Np 5f": 87, "F 2p": 12, "the rest": 1}, "other_spins_edge_below_the_valence_band_top_eV": 1.24, "other_spins_edge_above_the_conduction_band_bottom_eV": 0.08, "top_and_bottom_have_opposite_spins": false}, "structure": {"cell": {"a": 12.745, "b": 7.633, "c": 8.943, "beta": 122.53}, "sites": [["Np", "4a", 0, 0.2478, 0], ["H", "4a", 0.2228, 0.2305, 0.6483], ["H", "4a", 0.248, 0.0348, 0.5072], ["H", "4a", 0.2529, 0.1989, 0.8967], ["F", "4a", 0.0058, 0.3384, 0.2132], ["F", "4a", 0.119, 0.057, 0.1458], ["F", "4a", 0.1394, 0.4046, 0.0515], ["F", "4a", 0.2314, 0.1603, 0.5055], ["F", "4a", 0.2165, 0.2895, 0.7398], ["F", "4a", 0.2758, 0.1458, 1.0106], ["F", "4a", 0.3615, 0.4126, 0.4452], ["F", "4a", 0.3819, 0.0596, 0.3569], ["F", "4a", 0.4962, 0.344, 0.2886]], "relaxed_in": "r²SCAN+rVV10", "starting_structure": "a calculated one from the Alexandria database"}, "ground_state": {"method": "r²SCAN+rVV10", "program": "our DFT code", "energy_above_hull_meV_per_atom": 28, "magnetic_order": "ferromagnetic", "kind_of_order_is_decided_in_this_method": false}, "notes_on_the_results": {"notes": ["The remaining notes are on the crystal's structure and ground state.", "The magnetic order is undecided, since the lowest states are too close to rank with confidence."]}, "run_times": {"this_property": ["Our DFT code, r²SCAN+rVV10 single point with density of states (26 atoms, 5×5×5 k-mesh, 10×10×10 k-mesh for the density of states, spin-polarised): 9.0 min on 16 vCPUs (Intel Xeon)."]}}